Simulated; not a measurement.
{"formula": "CaSeO3", "space_group": "P2_1/c", "property": "Seebeck coefficient against doping and temperature", "of": {"carriers": "electrons"}, "method": {"name": "Boltzmann equation at a constant relaxation time, on HSE06's bands with spin–orbit coupling, as our own script fitted them to its levels and r²SCAN's", "program": "The DFT code and BoltzTraP2 26.3.1"}, "notes": ["BoltzTraP2 interpolated the bands from 257 k-points that symmetry leaves distinct, and misses further points near the edges by about 1 meV.", "Each mass is that of one parabolic band with as many electrons and the same conductivity or Seebeck coefficient.", "The values without an axis are for grains of all orientations side by side. In so low a symmetry the axes are the conductivity's principal ones, which are found anew at each doping and temperature.", "While one sign of carrier conducts, the coefficient depends on how the relaxation time changes with energy, and not on its length. The second set of values has scattering in proportion to the density of states, which in doped crystals missed measurements by more, nearly always falling short, and sometimes had the wrong sign.", "The highest power factor is sought among the dopings of 10¹⁷ to 10²¹ per cm³ that give the coefficient the carriers' own sign, and leave the Fermi level within 0.5 eV of the gap.", "Doping only moves the Fermi level in the static crystal's bands, which is crude at 10²¹ per cm³. Phonon drag and polarons are left out, and whether the crystal can be so doped or so heated isn't calculated.", "The remaining notes are on the crystal's structure and ground state.", "The gap in r²SCAN is typically 20 to 30% too narrow, by our tests."], "caution": "Some of these results are doubtful; see the notes after them.", "structure": {"cell": {"a": 6.4, "b": 6.795, "c": 8.184, "beta": 127.21}, "sites": [["Ca", "4e", 0.1502, 0.1282, 0.3757], ["Se", "4e", 0.3548, 0.6624, 0.5976], ["O", "4e", 0.0862, 0.6853, 0.9812], ["O", "4e", 0.2108, 0.028, 0.9307], ["O", "4e", 0.3972, 0.5837, 0.8129]], "relaxed_in": "r²SCAN", "starting_structure": "a calculated one from the Materials Project"}, "values": {"net_doping_per_cm3": [1e+18, 1e+19, 1e+20, 1e+21], "seebeck_coefficient_microvolt_per_K": {"300 K": [-590, -392, -198, -62], "600 K": [-674, -476, -280, -113], "900 K": [-726, -528, -331, -148]}, "seebeck_coefficient_with_scattering_by_density_of_states_microvolt_per_K": {"300 K": [-557, -360, -169, -8], "600 K": [-624, -426, -229, -47], "900 K": [-667, -469, -272, -83]}, "seebeck_coefficient_by_axis_microvolt_per_K": {"best conducting": {"300 K": [-588, -390, -196, -66], "600 K": [-675, -477, -283, -124], "900 K": [-735, -537, -341, -159]}, "second": {"300 K": [-587, -389, -194, -47], "600 K": [-662, -464, -267, -83], "900 K": [-701, -503, -305, -115]}, "third": {"300 K": [-614, -417, -224, -82], "600 K": [-704, -506, -310, -138], "900 K": [-754, -556, -359, -171]}}, "conductivity_over_relaxation_time_1e18_per_ohm_m_s": {"300 K": [0.02, 0.2, 2.0, 16], "600 K": [0.018, 0.18, 1.8, 15], "900 K": [0.015, 0.15, 1.5, 13]}, "conductivity_over_relaxation_time_by_axis_1e18_per_ohm_m_s": {"best conducting": {"300 K": [0.031, 0.31, 3.1, 26], "600 K": [0.027, 0.27, 2.7, 24], "900 K": [0.024, 0.23, 2.3, 21]}, "second": {"300 K": [0.024, 0.24, 2.3, 17], "600 K": [0.02, 0.2, 2.0, 14], "900 K": [0.016, 0.16, 1.5, 11]}, "third": {"300 K": [0.0054, 0.054, 0.57, 6.4], "600 K": [0.006, 0.06, 0.61, 6.2], "900 K": [0.0058, 0.058, 0.58, 5.6]}}, "fermi_level_above_the_conduction_band_bottom_eV": {"300 K": [-0.12, -0.06, 0.01, 0.16], "600 K": [-0.29, -0.17, -0.04, 0.13], "900 K": [-0.48, -0.31, -0.12, 0.1]}, "conductivity_mass_in_electron_masses": {"300 K": [1.4, 1.4, 1.4, 1.7], "600 K": [1.6, 1.6, 1.6, 1.9], "900 K": [1.9, 1.9, 1.9, 2.2]}, "seebeck_mass_in_electron_masses": {"300 K": [2.1, 2.1, 2.0, 2.1], "600 K": [2.0, 2.0, 2.0, 2.1], "900 K": [2.0, 2.0, 2.0, 2.0]}, "highest_power_factor_over_relaxation_time_1e10_W_per_m_K2_s": {"300 K": 8.2, "600 K": 20, "900 K": 28}, "doping_at_that_power_factor_per_cm3": {"300 K": 2e+20, "600 K": 6e+20, "900 K": 7e+20}, "seebeck_coefficient_at_that_power_factor_microvolt_per_K": {"300 K": -156, "600 K": -148, "900 K": -170}, "gap_of_these_bands_eV": 5.82}, "ground_state": {"method": "r²SCAN", "program": "dft", "energy_above_hull_meV_per_atom": 0, "magnetic_order": "none"}, "notes_on_the_results": {"notes": ["The bands are r²SCAN's, corrected by a fit to HSE06's own levels at 38 k-points. Near the edges the fit misses a point that is left out of it by about 1 meV, on average.", "The bands have a gap of 5.82 eV, against a gap of 4.81 eV in r²SCAN with spin–orbit coupling.", "Within 0.3 eV of their bottom, the conduction bands have minima at Γ (one valley) and at the zone-boundary point k = (0.5, 0, 0) (one valley, 0.17 eV higher). Here k is in the reciprocal axes of the conventional cell. Valleys with a barrier of under 15 meV between them count as one.", "The remaining notes are on the crystal's structure and ground state.", "Learned potentials relaxed some other structures of this formula and put them higher, and DFT didn't calculate them, so one may still be lower."], "on_the_method": {"known_error": "In our only tests with gaps over 1 eV in r²SCAN, on three oxides and TiCoSb, whose gaps reach 2.2 eV, it fell short of all 14 measured coefficients, typically by a third."}}, "run_times": {"this_property": ["r²SCAN+SOC single point with band energies, 7 runs (20 atoms, 36 k-points): from 12 s (bands at 4 k-points) to 64 s (bands at 79 k-points) on 16 vCPUs (AMD EPYC), summing to 4.3 min.", "Gaussian-process model of a hybrid's correction to the bands, 3 runs: 1 to 2 s each on 4 vCPUs (AMD EPYC), summing to 5 s.", "HSE06+SOC single point with band energies, 4 runs (20 atoms, 18 k-points, light settings): from 89 s to 1.7 min (both of those: bands at 9 k-points) on 32 vCPUs (AMD EPYC), summing to 6.4 min.", "BoltzTraP2, band interpolation and Boltzmann transport (20 atoms, 13 bands, 257 irreducible k-points): 4 s on 4 vCPUs (AMD EPYC).", "BoltzTraP2, band interpolation and search for valleys (20 atoms, 13 bands, 257 irreducible k-points): 2 s on 4 vCPUs (AMD EPYC).", "Together these used 4.6 vCPU-hours."]}}